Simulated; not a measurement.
{"material": "A free film of polar orthorhombic (Pca2₁) ZrO2 with (101) faces, 8 layers of cations thick, with its lattice free, bare", "series": ["A free film of polar orthorhombic (Pca2₁) ZrO2 with (101) faces, 8 layers of cations thick, bare. What changes is the strain.", "A free film of a compound in the phase polar orthorhombic (Pca2₁) with (101) faces, 8 layers of cations thick, with its lattice free, bare. What changes is the compound.", "A free film of ZrO2 with faces that come from the fluorite cube's {110}, 8 layers of cations thick, with its lattice free, bare. What changes is the phase and its face.", "A free film of polar orthorhombic (Pca2₁) ZrO2 with (101) faces, 8 layers of cations thick, with its lattice free. What changes is what cancels the polarisation's bound charge."], "method": "Plane-wave PAW DFT in VASP 6.6.1, with static nuclei and a 600 eV cutoff, on a neutral periodic film of Zr16O32 with 14 Å of vacuum and a dipole correction. It was cut from the crystal's r²SCAN+rVV10 structure (indexed on a cell of 5.273, 5.062 and 5.085 Å at 90.0°, 90.0° and 90.0°), with a face of 5.062 × 7.325 Å at 90.0°. Energies are on a 2×1 k-mesh that is shifted off Γ. Levels are on a 2×2 one with Γ, which can miss a band's edge, and so are HSE06's energies, as differences from r²SCAN+rVV10's. One-shot HSE06 is HSE06's energy and levels on r²SCAN+rVV10's orbitals, without self-consistency. There is no vibrational energy, substrate or electrode. It began as the film that was found at that lattice with the help of the learned potential PET-MAD, whose search is in its own record, and r²SCAN+rVV10 then relaxed its atoms and its face's cell, with steps from PET-MAD. Areas are those before that, and its bonds are compared with the crystal's with that strain undone. That ended out of its phase, so it also freed 1 other form from that lattice. This one ended lowest, and came from another start than the first. The energy gained by freeing the lattice counts from the lower of that start and the first. Every atom was free, with no symmetry. The other functionals' values are single points on that structure and on its crystal's. By our own marks, a film keeps its phase if at most a twentieth of its middle layers' bonds break, as few are new, and as vectors they lie within 0.35 Å of the crystal's on average. A bond that moves by over 1.2 Å counts as broken.", "known_errors": ["r²SCAN+rVV10's bare surface energies, as means over Wulff shapes, against 17 measured on oxides, nearly all by calorimetry on powders: 28% off on average (our mark is 25%), and 7 are too large in size; the changes between them are 79% off (mark 50%), and 37 of 49 go the right way. This missed our marks. The measurements disagree too: monoclinic ZrO2 has 3.45 J/m² by its heat of solution (Radha et al., 2009), and 1.93 by that of adsorbing water (Drazin and Castro, 2015).", "r²SCAN+rVV10's shifts of the outer atoms, against 18 from diffraction on TiO2, Al2O3, MgO and ZnO: 64% off on average (our mark is 40%), and 12 are too large in size; 16 of 18 have the right sign. This missed our marks.", "The crystals' ionisation energies in HSE06, one-shot or self-consistent, against 9 from photoemission on oxides and GaN: 7% off on average (our mark is 10%), and 3 are too large in size; the changes between them are 71% off (mark 50%), and 24 of 27 go the right way. This missed our marks.", "A search with twice the effort, from another seed, found a lower form, by over 0.02 J/m², in 0 of 40 bare films that keep their phase. The largest gain was 0.00 J/m², or 0% of their mean surface energy.", "The records give the forms so found, but a film with no such start may have missed as much.", "In PBEsol, Quantum ESPRESSO's energies for each area differ from VASP's by 1.1% on average, in 82 of our bare films.", "On average over the 319 of our bare ZrO2 films that had both, one-shot HSE06 differs from self-consistent HSE06 by 0.2% in the energy for each area, +0.05 eV (+0.6%) in the ionisation energy and +0.12 eV (+2.4%) in the gap."], "doubts": ["Some of these results are doubtful; see the notes after them."], "thickness_at_the_crystal's_density_nm": 1.46, "r²SCAN+rVV10_phase": "Of the 81 bonds that its middle has as cut, it has broken 18, and it has made 8 new. As vectors they lie 0.71 Å from the crystal's. The coordination there is 6.8. So it has left its phase, as it was cut. Of the compound's crystals that we calculated, each turned and strained to fit, the nearest to its middle is polar orthorhombic (Pca2₁), with the atoms a root-mean-square 0.09 Å off, and the next is non-polar orthorhombic (Pbcn), at 0.37 Å. So it may be the same phase turned or shifted.", "energies": {"about": "The film's energy over that of its crystal, for the area of its two faces, so it's their mean.", "excess_energy_J_per_m2": {"r²SCAN+rVV10": 1.874, "r²SCAN": 1.639, "PBEsol": 1.52, "LDA": 1.727, "one-shot HSE06": 1.521, "HSE06": 1.519, "spread_as_percent_of_the_main_value": 19}, "the_compound's_usual_phase": "monoclinic (P2₁/c)", "the_film's_energy_over_that_phase's_crystal_meV_per_cation": {"r²SCAN+rVV10": 577.0, "r²SCAN": 524.0, "PBEsol": 492.0, "LDA": 539.6, "one-shot HSE06": 502.5, "HSE06": 502.2}, "its_own_crystal's_part_of_that_meV_per_cation": {"r²SCAN+rVV10": 34.8, "r²SCAN": 50.0, "PBEsol": 52.3, "LDA": 40.1, "one-shot HSE06": 62.4, "HSE06": 62.7}}, "r²SCAN+rVV10_stress": {"principal_strains_percent": [1.6, -0.84], "energy_gained_by_freeing_the_lattice_meV_per_cation": 8.9}, "r²SCAN+rVV10_polarisation": {"the_crystal's_bound_charge_by_formal_charges": "0.91 e on each face of the cell (39 μC/cm²), positive on the bottom"}, "levels_eV": {"the_top's_vacuum_over_the_bottom's": {"r²SCAN+rVV10": 0.0, "r²SCAN": 0.0, "PBEsol": 0.01, "LDA": 0.01, "HSE06": 0.0}, "about_the_edges": "Against the vacuum beside each face. The film's own edges are its last filled and first empty levels, wherever in the film they lie.", "the_film's_own_edges": {"r²SCAN+rVV10": {"top": {"ionisation_energy": 5.93, "electron_affinity": 1.89}, "bottom": {"ionisation_energy": 5.94, "electron_affinity": 1.89}, "gap": 4.04}, "one-shot HSE06": {"top": {"ionisation_energy": 6.68, "electron_affinity": 1.44}, "bottom": {"ionisation_energy": 6.68, "electron_affinity": 1.45}, "gap": 5.23}, "HSE06": {"top": {"ionisation_energy": 6.6, "electron_affinity": 1.48}, "bottom": {"ionisation_energy": 6.61, "electron_affinity": 1.48}, "gap": 5.12}}}, "r²SCAN+rVV10_structure": {"about": "Coordinations are Hoppe's effective ones, with their weighted bond lengths. An anion's charge is Bader's, with its hydrogens'. A face's anions are those down to 1.2 Å under its outer layer of cations.", "space_group_within_0.05_A": "P2_1", "its_cut_leaves_two_like_faces": false, "the_crystal": {"coordination": 6.8, "bond_A": 2.148, "bader_charge_e": 2.68, "anions": ["4 O on 3 cations at 2.12 Å, -1.33 e", "4 O on 4 cations at 2.19 Å, -1.35 e"]}, "layers_of_cations_from_the_top": {"coordination": [5.2, 6.6, 6.8, 6.8, 6.8, 6.8, 6.6, 5.2], "bond_A": [2.076, 2.144, 2.146, 2.15, 2.15, 2.146, 2.145, 2.076], "bader_charge_e": [2.59, 2.67, 2.68, 2.68, 2.68, 2.68, 2.67, 2.59]}, "spacings_between_them_A": [1.312, 2.218, 1.504, 2.122, 1.504, 2.218, 1.312], "their_changes_from_the_crystal's_percent": [-28.3, 21.2, -17.8, 15.9, -17.8, 21.2, -28.3], "each_face's_anions_and_any_foreign_ones_inside": {"top": ["1 O on 2 cations at 2.01 Å, -1.26 e", "4 O on 3 cations at 2.12 Å, -1.32 e"], "bottom": ["1 O on 2 cations at 2.01 Å, -1.26 e", "4 O on 3 cations at 2.12 Å, -1.32 e"]}, "cell_A": [[5.143, 0.0, 0.0], [0.0, 7.264, 0.0], [0.0, 0.0, 27.1]], "fractional_positions": {"O": "0.0154 0.0009 0.7418; 0.4631 0.4052 0.7403; 0.5350 0.0174 0.7347; 0.9533 0.5220 0.7223; 0.4309 0.7298 0.6915; 0.0294 0.2316 0.6644; 0.9295 0.8366 0.6602; 0.5334 0.2410 0.6598; 0.0288 0.5251 0.6090; 0.4205 0.9209 0.6076; 0.5299 0.5402 0.6040; 0.9205 0.0397 0.5762; 0.4204 0.2475 0.5586; 0.0280 0.7459 0.5298; 0.9205 0.3678 0.5269; 0.5284 0.7635 0.5259; 0.0283 0.0457 0.4740; 0.4206 0.4414 0.4730; 0.5281 0.0633 0.4701; 0.9203 0.5616 0.4413; 0.4206 0.7695 0.4236; 0.0299 0.2690 0.3959; 0.9205 0.8884 0.3924; 0.5289 0.2840 0.3910; 0.0335 0.5682 0.3401; 0.4298 0.9727 0.3397; 0.5296 0.5775 0.3355; 0.9311 0.0794 0.3083; 0.4542 0.2873 0.2775; 0.0356 0.7918 0.2652; 0.9636 0.4039 0.2596; 0.5160 0.8083 0.2582", "Zr": "0.7823 0.7832 0.7255; 0.7649 0.2465 0.7242; 0.2787 0.9992 0.6769; 0.2840 0.4766 0.6759; 0.7838 0.2917 0.5975; 0.7761 0.7677 0.5917; 0.2794 0.5158 0.5413; 0.2800 0.9993 0.5369; 0.7800 0.8099 0.4630; 0.7795 0.2932 0.4586; 0.2760 0.0414 0.4082; 0.2839 0.5175 0.4024; 0.7842 0.3327 0.3240; 0.7791 0.8101 0.3229; 0.2651 0.5625 0.2757; 0.2826 0.0261 0.2744"}}, "notes_on_the_results": {"doubts": ["This film has left the phase that it was cut from, so its values are those of the lowest form that was found, and its energy for each area isn't that phase's surface energy. "]}, "run_times": ["a crystal's r²SCAN+rVV10 relaxation in VASP, with steps from PET-MAD, 10 runs (12 to 24 atoms): 274 to 1,537 s each on 16 vCPUs (AMD EPYC, Intel Xeon).", "a search of the faces with the learned potential PET-MAD, 2 runs (48 atoms): 233 to 697 s each on 16 vCPUs (Intel Xeon).", "a film's r²SCAN+rVV10 relaxation in VASP, with steps from PET-MAD, 12 runs (48 atoms): 327 to 2,246 s each on 16 vCPUs (AMD EPYC, Intel Xeon).", "relaxations with the learned potential PET-MAD, 4 runs (48 atoms): 41 to 98 s each on 8 vCPUs (Intel Xeon).", "a film's single points in VASP, in r²SCAN+rVV10, r²SCAN, PBEsol and the LDA, with Bader's charges by critic2 (48 atoms): 690 s on 16 vCPUs (AMD EPYC).", "a film's one-shot HSE06 single point in VASP, after one in r²SCAN+rVV10 (48 atoms): 655 s on 16 vCPUs (Intel Xeon).", "a film's HSE06 single point in VASP, after one in r²SCAN+rVV10 (48 atoms): 3,978 s on 32 vCPUs (Intel Xeon).", "a crystal's single points in VASP, in r²SCAN+rVV10, r²SCAN, PBEsol and the LDA, with Bader's charges by critic2 (12 atoms): 180 s on 8 vCPUs (AMD EPYC).", "a crystal's one-shot HSE06 single point in VASP, after one in r²SCAN+rVV10, 3 runs (12 atoms): 143 to 197 s each on 8 vCPUs (AMD EPYC, Intel Xeon).", "a crystal's HSE06 single point in VASP, after one in r²SCAN+rVV10, 3 runs (12 atoms): 1,148 to 1,358 s each on 32 vCPUs (AMD EPYC).", "a crystal's single points in VASP, in r²SCAN+rVV10, r²SCAN, PBEsol and the LDA, with Bader's charges by critic2, 2 runs (12 atoms): 179 to 240 s each on 16 vCPUs (AMD EPYC).", "a crystal's r²SCAN+rVV10 relaxation in VASP, with steps from PET-MAD, 2 runs (12 atoms): 330 to 446 s each on 8 vCPUs (Intel Xeon)."]}